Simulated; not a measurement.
{"formula": "Cs2Hg3S4", "space_group": "Ibam", "property": "an insulator's gap by GW with its levels iterated, and r²SCAN's screening held", "method": {"name": "evGW₀, starting from the crystal as relaxed in r²SCAN+rVV10", "program": "VASP 6.6.1; our DFT code", "as_run": ["evGW₀, by VASP on top of our DFT code's G₀W₀, on the structure that r²SCAN+rVV10 relaxed in our DFT code, without spin–orbit coupling or phonons. The levels in G are iterated, while the orbitals and the screening stay r²SCAN's."], "by_quantity": ["band gap, least direct gap: evGW₀"], "in_general": "The quasiparticle levels are put back into the Green's function until they reproduce themselves, while the orbitals and the screening stay r²SCAN's. That suits s and p semiconductors, and fails where r²SCAN's bands are poor. Spin–orbit coupling and phonons are left out. On nine simple solids it missed measured gaps, with phonons' effect removed, by 0.1 eV on average and 0.4 at worst. Our DFT code calculates the first step and VASP the further cycles. Our own scripts extrapolate the first step in plane waves and k-points, add the cycles' change, and interpolate onto denser bands."}, "notes": ["evGW₀, by VASP on top of our DFT code's G₀W₀, on the structure that r²SCAN+rVV10 relaxed in our DFT code, without spin–orbit coupling or phonons. The levels in G are iterated, while the orbitals and the screening stay r²SCAN's."], "caution": "Some of these results are doubtful; see the notes after them.", "values": {"band_gap_by_evGW₀_in_eV": 3.47, "least_direct_gap_by_evGW₀_in_eV": 3.47}, "structure": {"cell": {"a": 6.252, "b": 11.627, "c": 14.379}, "sites": [["Cs", "8j", 0.2407, 0.3799, 0], ["Hg", "4a", 0, 0, 0.25], ["Hg", "8g", 0, 0.3431, 0.25], ["S", "16k", 0.2215, 0.1326, 0.1414]], "relaxed_in": "r²SCAN+rVV10", "starting_structure": "a measured one from the Crystallography Open Database"}, "notes_on_the_results": {"notes": ["Band gap by evGW₀: 3.47 eV, direct, at Γ. Other k-points, in another valley or along a flat band, lie so near an edge in energy that whether the gap is direct is too close to tell. Taken at face value, the valence band is 0.01 eV lower at a point near k = (0.26, 0, 0.11) than at Γ. Here k is in the reciprocal axes of the conventional cell.", "Between the two edge states r²SCAN gives a gap of 2.31 eV, one step of GW from it gives 3.30 and evGW₀ gives 3.47.", "One step keeps only the share Z of the correction, 0.76 at the top and 0.80 at the bottom, and iterating the levels restores part of the rest.", "Convergence: the first step is our DFT code's, extrapolated in its k-mesh and basis, with a remainder that is fitted to higher cutoffs in small cells. What the cycles add to it is VASP's, on 4 k-points with the screening cut off at 100 eV. The numerical error is about ±0.08 eV, its largest part from the first step's extrapolations.", "Spin–orbit coupling changes r²SCAN's gap by under 0.02 eV, which isn't included."], "on_the_method": {"caveats": ["The numerical error is about ±0.08 eV, its largest part from the first step's extrapolations."], "uncertainty_of_the_calculation": {"band gap": "0.08 eV"}}}, "run_times": {"this_calculation": ["Our DFT code, G₀W₀@r²SCAN quasiparticle energies with their ground state, 3 runs (18 atoms): from 62 s (4 k-points, 1,289 bands, 100 eV screening cutoff) to 2.4 min (3 k-points, 1,379 bands, 105 eV screening cutoff) on 4 vCPUs (AMD EPYC), summing to 4.5 min.", "Our DFT code, G₀W₀@r²SCAN quasiparticle energies with their ground state, 2 runs (18 atoms): 30 s (16 k-points, 1,289 bands, 100 eV screening cutoff) and 2.3 min (3 k-points, 2,617 bands, 165 eV screening cutoff) on 16 vCPUs.", "Our DFT code, G₀W₀@r²SCAN quasiparticle energies with their ground state (18 atoms, 3 k-points, 5,078 bands, 260 eV screening cutoff): 2.1 min on 60 vCPUs (AMD EPYC).", "Our DFT code, r²SCAN+rVV10 single point with band energies (18 atoms, 24 k-points, bands at 4 k-points): 16 s on 4 vCPUs (AMD EPYC).", "Our DFT code, r²SCAN single point, 2 runs (18 atoms): 14 s (24 k-points) and 23 s (80 k-points) on 4 vCPUs (AMD EPYC).", "Our DFT code, r²SCAN single point with band energies, 2 runs (18 atoms, 24 k-points): 8 s (bands at 59 k-points) and 9 s (bands at 19 k-points) on 16 vCPUs (AMD EPYC).", "Our DFT code, r²SCAN single point with band energies (18 atoms, 24 k-points, bands at 1 k-point): 9 s on 4 vCPUs (AMD EPYC).", "Our DFT code, r²SCAN+SOC single point with band energies (18 atoms, 24 k-points, with a search for the band edges over many further k-points): 27 s on 16 vCPUs (Intel Xeon)."]}}